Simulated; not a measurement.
{"formula": "AgInS2", "space_group": "I-42d", "property": "point defect", "of": {"defect": "S on In's site"}, "method": {"name": "HSE06 supercell at one k-point, with the atoms relaxed from where r²SCAN left them after a search in PBEsol, and corrected for its size, with r²SCAN's changes of energy in a larger supercell of 96 atoms", "program": "VASP 6.6.1, with our DFT code for the band gap and the permittivities, and pydefect 0.10.1 for the correction", "known_error": "This sort of defect wasn't checked systematically, but donors' levels deeper than 0.1 eV were 0.3 eV from measured ones on average, and anion vacancies' 0.5 eV; those tests had no larger supercell and no relaxation in the hybrid."}, "notes": ["Charges from +3 to −1 were calculated, in a supercell of 48 atoms whose images lie 10.9 Å apart. There, at one mean-value k-point, away from Γ, VASP relaxed 14 defect structures with PBEsol, and then, with r²SCAN, the best at each charge that the defect held. A relaxation stops, often at its first step in the second functional, once it is predicted to gain under 4 meV more in the first or 8 meV in the second, and that gain is counted. One that runs out of steps may have up to 50 meV left. The size correction (after Kumagai and Oba) uses a static permittivity of 9.5 to 10.1 by axis.", "Only the nearest neighbours are listed, so longer bonds may be left out.", "The remaining notes are on the crystal's structure and ground state.", "r²SCAN puts Cu's and Ag's filled d levels too high, so such a compound's gap is typically 0.6 to 1.1 eV too narrow, and can close."], "caution": "Some of these results are doubtful; see the notes after them.", "values": {"host_band_gap_eV": 1.53, "stable_charges": [2, 1, 0, -1], "transition_levels": [{"charges": "+2/+1", "above_valence_band_eV": 0.27, "below_conduction_band_eV": 1.26}, {"charges": "+1/0", "above_valence_band_eV": 0.45, "below_conduction_band_eV": 1.08}, {"charges": "0/-1", "above_valence_band_eV": 0.83, "below_conduction_band_eV": 0.7}], "capture_of_a_carrier": {"charge_before": -1, "captures": "hole", "zero_phonon_line_eV": 0.83, "relaxation_energy_eV": 0.28, "mean_phonon_energy_meV": 21, "huang_rhys_factor": 13.5, "classical_barrier_to_nonradiative_capture_eV": 0.27, "emission_peak_if_radiative_eV": 0.55, "emission_width_at_300_K_eV": 0.29}}, "structure": {"cell": {"a": 5.897, "c": 11.328}, "sites": [["Ag", "4a", 0, 0, 0], ["In", "4b", 0, 0, 0.5], ["S", "8d", 0.2618, 0.25, 0.125]], "relaxed_in": "r²SCAN", "starting_structure": "a measured one from the Crystallography Open Database"}, "ground_state": {"method": "r²SCAN", "program": "our DFT code", "energy_above_hull_meV_per_atom": 0, "magnetic_order": "none"}, "notes_on_the_results": {"notes": ["VASP then relaxed the perfect cell and four of the defect's structures in HSE06, on the same lattice. The perfect cell's atoms moved by up to 0.02 Å, which gained 0.03 eV, and the defect's structures were given the same moves beforehand. The valence-band top is the perfect cell's highest level, moved by r²SCAN's step from its k-point to the true top. The gap of 1.53 eV is HSE06's by our DFT code on r²SCAN's structure, plus the 0.06 eV by which relaxing widened it at the cell's k-point.", "With r²SCAN, VASP also relaxed the states that are stable or nearly so in a larger supercell, of 96 atoms whose images lie 13.7 Å apart, and corrected them likewise. That changed their energies by +0.01 eV at +1, +0.04 eV at 0 and +0.01 eV at −1. HSE06 wasn't run in that cell, and its energies at those charges are given the same changes.", "As the Fermi level rises through the gap, the defect's charge goes from +2 to +1, then 0, then −1. (+2/+1) lies 0.27 eV above the valence-band top and 1.26 eV below the conduction-band bottom. (+1/0) lies 0.45 eV above the valence-band top and 1.08 eV below the conduction-band bottom. (0/−1) lies 0.83 eV above the valence-band top and 0.70 eV below the conduction-band bottom.", "Counting from the valence-band top, the study from r²SCAN's energies, in HSE06's gap of 1.47 eV on r²SCAN's structure, has (+1/0) at 0.53 eV; (0/−1) at 0.91 eV.", "At a charge of +2, with one unpaired electron and 55% of the atoms' spin on one S, it has 3 S at 2.07 Å, where In had 4 S at 2.47 Å (of which 1 S is now 2.97 Å away). At a charge of +1, it has 4 S at 2.06 to 2.67 Å, where In had 4 S at 2.47 Å. At a charge of 0, with one unpaired electron and 65% of the atoms' spin on two S, it has 2 S at 2.07 to 2.10 Å, where In had 4 S at 2.47 Å (of which 2 S are now 2.87 Å away), and lies 0.5 Å off the site. At a charge of −1, it has 2 S at 2.07 to 2.15 Å, where In had 4 S at 2.47 Å (of which 2 S are now 2.80 to 3.33 Å away), and lies 1.0 Å off the site.", "The defect's own relaxation in HSE06 gained 0.49 eV at +2, 0.06 eV at +1, 0.06 eV at 0 and 0.11 eV at −1.", "At a charge of −1 the defect can capture a hole from the valence-band top, which frees 0.83 eV. The atoms then move, by 6.2 amu^½ Å in mass-weighted distance, and give 0.28 eV to phonons, so the emission peaks at 0.55 eV. Of that relaxation, 0.09 eV is the correction for the cell's size, mostly for the ions' polarisation beyond it. The motion and its forces are only those within the cell. By the forces that set off that motion, the phonons' mean energy is 21 meV, and so the Huang–Rhys factor is 14. That makes the band 0.18 eV wide at half its height in the cold, and 0.29 eV at 300 K. The two states' parabolas cross 0.27 eV up, which is the classical barrier to capture without light. Any error in HSE06's gap passes into these energies. Stiff modes rule the phonons' mean energy, so the Huang–Rhys factor is a lower bound. In our one test, HSE06 put the emission of C in GaN 0.6 eV too low.", "That near the valence-band top, and at so high a charge, (+2/+1) may not lie in the gap at all, given the error of the correction for the cell's size.", "The charge +1 is stable by only 0.09 eV, which is within this method's error, so it may not be stable at all."]}, "run_times": {"this_property": ["Our DFT code, r²SCAN single point (8 atoms, 75 k-points): 8 s on 4 vCPUs (Intel Xeon).", "Our DFT code, HSE06 single point with band energies (8 atoms, 75 k-points, bands at 2 k-points): 42 s on 16 vCPUs (AMD EPYC).", "Our DFT code, r²SCAN single point with band energies (8 atoms, 5×5×5 k-mesh, bands at 4 k-points): 10 s on 4 vCPUs (AMD EPYC).", "Our DFT code, r²SCAN DFPT Γ-point phonons, permittivity and Born charges with their ground state (8 atoms, 147 k-points, further k-points of its own for the field's response): 46 s on 16 vCPUs (Intel Xeon).", "pydefect, finite-size charge corrections, 20 runs: 1 to 3 s each on 4 vCPUs, summing to 43 s.", "Its runs, timed or not, include those on the perfect crystal, and the semilocal search for the defect's structures."]}}